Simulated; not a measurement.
{"material": "ZrO2: its faces' surface energies, its particles' shapes, and the sizes at which its phases cross", "method": "Worked out from our plane-wave PAW calculations of free films in VASP 6.6.1, whose r²SCAN+rVV10 structures were searched with the learned potential PET-MAD. The other functionals are single points on those. One-shot HSE06 is HSE06's energy and levels on r²SCAN+rVV10's orbitals, without self-consistency. A face's surface energy is the mean of its film's two sides, from the thickest film over 1.15 nm that kept its phase, and the lowest of its endings and cells, of which a larger bare one has to gain 0.025 J/m². A polar face counts only with ions that cancel most of its bound charge. A film's energy is its crystal's plus twice its lowest face's, and a particle's is its crystal's plus that of its Wulff shape over the listed faces alone. Phases are compared at equal numbers of cations, and a size is the thickness, or the diameter of a sphere, at the monoclinic (P2₁/c) phase's density. This leaves out edges, surface stress, vibrations, strain, substrates and grain boundaries, and is only rough under about 2 nm. Water's chemical potential is counted from a free molecule's energy at 0 K, and is more negative when it's hotter or drier. 406 of the 406 planned films had ended, and a face isn't listed if all its films left their phase or lost their gap, or if it's polar and none has such ions. A film that is held by symmetry leaves its phase when let go. A method that lacks any face gives no crossing. A film that may lie between the polar and antipolar phases isn't used. A film that another phase's crystal fits closely, and better than its own, isn't used. Pbcn's bare (010) film isn't used, since it keeps its phase only on a cut whose energy is far higher than like films'.", "known_errors": ["r²SCAN+rVV10's bare surface energies, as means over Wulff shapes, against 17 measured on oxides, nearly all by calorimetry on powders: 28% off on average (our mark is 25%), and 7 are too large in size; the changes between them are 79% off (mark 50%), and 37 of 49 go the right way. This missed our marks. The measurements disagree too: monoclinic ZrO2 has 3.45 J/m² by its heat of solution (Radha et al., 2009), and 1.93 by that of adsorbing water (Drazin and Castro, 2015).", "r²SCAN+rVV10's shifts of the outer atoms, against 18 from diffraction on TiO2, Al2O3, MgO and ZnO: 64% off on average (our mark is 40%), and 12 are too large in size; 16 of 18 have the right sign. This missed our marks.", "r²SCAN+rVV10's adsorption energies of water, with no vibrations, against 10 heats measured on oxides' powders: 39% off on average (our mark is 25%), and 10 are too large in size; the changes between them are 59% off (mark 50%), and 26 of 33 go the right way. This missed our marks.", "r²SCAN+rVV10's adsorption energies of water and ammonia, with no vibrations, against 6 from thermal desorption off single faces of TiO2 and MgO: 24% off on average (our mark is 25%), and 5 are too large in size; the changes between them are 40% off (mark 50%), and 6 of 6 go the right way. This met our marks.", "r²SCAN+rVV10's surface energies with water, against 7 measured on powders: 62% off on average (our mark is 25%), and 0 are too large in size; the changes between them are 92% off (mark 50%), and 13 of 17 go the right way. This missed our marks.", "r²SCAN+rVV10's crossing sizes for bare spheres, from each phase's mean surface energy and with no allowance for its own shape or density, against the 3 under which HfO2 and ZrO2 are found tetragonal and TiO2 as anatase: HfO2 0.5 nm against 3.7 nm; ZrO2 has the same phase lower at every size, against 24 nm; TiO2 has the same phase lower at every size, against 13 nm (our mark is twofold). This missed our marks.", "A search with twice the effort, from another seed, found a lower form, by over 0.02 J/m², in 0 of 40 bare films that keep their phase. The largest gain was 0.00 J/m², or 0% of their mean surface energy.", "The records give the forms so found, but a film with no such start may have missed as much.", "In PBEsol, Quantum ESPRESSO's energies for each area differ from VASP's by 1.1% on average, in 82 of our bare films.", "On average over the 319 of our bare ZrO2 films that had both, one-shot HSE06 differs from self-consistent HSE06 by 0.2% in the energy for each area, +0.05 eV (+0.6%) in the ionisation energy and +0.12 eV (+2.4%) in the gap.", "A search with twice the effort, from another seed, found a lower form, by over 0.02 J/m², in 3 of 34 films with an ending or moved ions that keep their phase. The largest gain was 0.09 J/m², or 8% of their mean surface energy.", "The records give the forms so found, but a film with no such start may have missed as much.", "ZrO2's free Pbcn crystal isn't quite a minimum in r²SCAN+rVV10. "], "crystals": {"monoclinic (P2₁/c)": {"energy_over_monoclinic (P2₁/c)_meV_per_cation": {"r²SCAN+rVV10": 0.0, "r²SCAN": 0.0, "PBEsol": 0.0, "LDA": 0.0, "one-shot HSE06": 0.0}, "r²SCAN+rVV10_volume_per_cation_A3": 35.06}, "polar orthorhombic (Pca2₁)": {"energy_over_monoclinic (P2₁/c)_meV_per_cation": {"r²SCAN+rVV10": 34.8, "r²SCAN": 50.0, "PBEsol": 52.3, "LDA": 40.1, "one-shot HSE06": 62.4}, "r²SCAN+rVV10_volume_per_cation_A3": 33.93}, "tetragonal (P4₂/nmc)": {"energy_over_monoclinic (P2₁/c)_meV_per_cation": {"r²SCAN+rVV10": 60.9, "r²SCAN": 79.8, "PBEsol": 78.7, "LDA": 54.7, "one-shot HSE06": 96.6}, "r²SCAN+rVV10_volume_per_cation_A3": 33.62}, "antipolar orthorhombic (Pbca)": {"energy_over_monoclinic (P2₁/c)_meV_per_cation": {"r²SCAN+rVV10": 21.0, "r²SCAN": 39.8, "PBEsol": 41.0, "LDA": 26.4, "one-shot HSE06": 54.5}, "r²SCAN+rVV10_volume_per_cation_A3": 33.68}, "non-polar orthorhombic (Pbcn)": {"energy_over_monoclinic (P2₁/c)_meV_per_cation": {"r²SCAN+rVV10": 142.5, "r²SCAN": 125.9, "PBEsol": 159.5, "LDA": 198.1, "one-shot HSE06": 108.6}, "r²SCAN+rVV10_volume_per_cation_A3": 36.59}, "cubic (Fm-3m)": {"energy_over_monoclinic (P2₁/c)_meV_per_cation": {"r²SCAN+rVV10": 138.1, "r²SCAN": 167.6, "PBEsol": 143.3, "LDA": 94.9, "one-shot HSE06": 174.4}, "r²SCAN+rVV10_volume_per_cation_A3": 32.77}, "cubic P-43m (the rhombohedral R3m phase before any strain)": {"energy_over_monoclinic (P2₁/c)_meV_per_cation": {"r²SCAN+rVV10": 88.4, "r²SCAN": 112.2, "PBEsol": 100.1, "LDA": 65.1, "one-shot HSE06": 126.6}, "r²SCAN+rVV10_volume_per_cation_A3": 33.24}}, "bare": {"r²SCAN+rVV10_faces": {"monoclinic (P2₁/c)": {"(-111)": {"J_per_m2": 1.36, "layers": 10, "percent_of_the_particle's_area": 44}, "(111)": {"J_per_m2": 1.56, "layers": 10, "percent_of_the_particle's_area": 32}, "(001)": {"J_per_m2": 1.76, "layers": 6, "percent_of_the_particle's_area": 7, "cell": "1×2"}, "(100)": {"J_per_m2": 1.95, "layers": 12, "percent_of_the_particle's_area": 3}, "(010)": {"J_per_m2": 1.62, "layers": 12, "percent_of_the_particle's_area": 8}, "(-101)": {"J_per_m2": 1.63, "layers": 8, "percent_of_the_particle's_area": 2, "cell": "2×1", "grooved_or_stepped": true}, "(011)": {"J_per_m2": 1.8, "layers": 16, "percent_of_the_particle's_area": 0}, "(110)": {"J_per_m2": 1.72, "layers": 16, "percent_of_the_particle's_area": 4}, "(101)": {"J_per_m2": 1.94, "layers": 12, "percent_of_the_particle's_area": 0}}, "polar orthorhombic (Pca2₁)": {"(111)": {"J_per_m2": 1.51, "layers": 5, "percent_of_the_particle's_area": 82, "cell": "1×2", "with": "O²⁻ added on the polarisation's positive face and O²⁻ taken off on its negative one"}, "(100)": {"J_per_m2": 1.77, "layers": 12, "percent_of_the_particle's_area": 7}, "(010)": {"J_per_m2": 1.96, "layers": 6, "percent_of_the_particle's_area": 4, "cell": "2×1"}, "(001)": {"J_per_m2": 2.12, "layers": 12, "percent_of_the_particle's_area": 2, "cell": "1×2", "with": "O²⁻ added on the polarisation's positive face and O²⁻ taken off on its negative one"}, "(110)": {"J_per_m2": 1.81, "layers": 8, "percent_of_the_particle's_area": 2, "cell": "2×1", "grooved_or_stepped": true}, "(011)": {"J_per_m2": 1.79, "layers": 12, "percent_of_the_particle's_area": 2, "cell": "1×2", "with": "O²⁻ added on the polarisation's positive face and O²⁻ taken off on its negative one"}, "(101)": {"J_per_m2": 1.96, "layers": 12, "percent_of_the_particle's_area": 0, "cell": "1×2", "with": "O²⁻ added on the polarisation's positive face and O²⁻ taken off on its negative one"}}, "tetragonal (P4₂/nmc)": {"(101)": {"J_per_m2": 1.46, "layers": 10, "percent_of_the_particle's_area": 71}, "(001)": {"J_per_m2": 1.65, "layers": 12, "percent_of_the_particle's_area": 8}, "(110)": {"J_per_m2": 1.98, "layers": 12, "percent_of_the_particle's_area": 5}, "(100)": {"J_per_m2": 1.65, "layers": 16, "percent_of_the_particle's_area": 9}, "(112)": {"J_per_m2": 1.72, "layers": 8, "percent_of_the_particle's_area": 8, "cell": "2×1", "grooved_or_stepped": true}}, "antipolar orthorhombic (Pbca)": {"(211)": {"J_per_m2": 1.48, "layers": 5, "percent_of_the_particle's_area": 87}, "(100)": {"J_per_m2": 2.0, "layers": 6, "percent_of_the_particle's_area": 3, "cell": "2×1"}, "(001)": {"J_per_m2": 1.97, "layers": 8, "percent_of_the_particle's_area": 3, "grooved_or_stepped": true}, "(010)": {"J_per_m2": 1.98, "layers": 8, "percent_of_the_particle's_area": 4}, "(011)": {"J_per_m2": 1.8, "layers": 12, "percent_of_the_particle's_area": 2, "grooved_or_stepped": true}, "(201)": {"J_per_m2": 1.76, "layers": 12, "percent_of_the_particle's_area": 2}, "(210)": {"J_per_m2": 1.87, "layers": 12, "percent_of_the_particle's_area": 0}}, "non-polar orthorhombic (Pbcn)": {"(110)": {"J_per_m2": 1.72, "layers": 6, "percent_of_the_particle's_area": 14, "held_by_symmetry": true}, "(111)": {"J_per_m2": 1.54, "layers": 8, "percent_of_the_particle's_area": 74}, "(100)": {"J_per_m2": 2.26, "layers": 6, "percent_of_the_particle's_area": 0}, "(001)": {"J_per_m2": 1.9, "layers": 5, "percent_of_the_particle's_area": 5}, "(011)": {"J_per_m2": 1.93, "layers": 12, "percent_of_the_particle's_area": 0}, "(101)": {"J_per_m2": 1.72, "layers": 7, "percent_of_the_particle's_area": 7}}, "cubic (Fm-3m)": {"(111)": {"J_per_m2": 1.27, "layers": 8, "percent_of_the_particle's_area": 100, "held_by_symmetry": true}, "(100)": {"J_per_m2": 2.69, "layers": 8, "percent_of_the_particle's_area": 0, "held_by_symmetry": true}, "(110)": {"J_per_m2": 1.76, "layers": 12, "percent_of_the_particle's_area": 0, "held_by_symmetry": true}}, "cubic P-43m (the rhombohedral R3m phase before any strain)": {"(111)": {"J_per_m2": 1.39, "layers": 8, "percent_of_the_particle's_area": 100, "held_by_symmetry": true}}}, "against_the_monoclinic (P2₁/c)_phase": {"polar orthorhombic (Pca2₁)": {"films": {"r²SCAN+rVV10": "lower at no size", "r²SCAN": "lower at no size", "PBEsol": "lower at no size", "LDA": "lower at no size", "one-shot HSE06": "lower at no size"}, "particles": {"r²SCAN+rVV10": "lower at no size", "r²SCAN": "lower at no size", "PBEsol": "lower at no size", "LDA": "lower at no size", "one-shot HSE06": "lower at no size"}}, "tetragonal (P4₂/nmc)": {"films": {"r²SCAN+rVV10": "lower at no size", "r²SCAN": "lower at no size", "PBEsol": "lower at no size", "LDA": "lower at no size", "one-shot HSE06": "lower at no size"}, "particles": {"r²SCAN+rVV10": "lower under 0.65 nm", "r²SCAN": "lower under 0.5 nm", "PBEsol": "lower under 0.65 nm", "LDA": "lower under 0.86 nm", "one-shot HSE06": "lower under 0.56 nm"}}, "antipolar orthorhombic (Pbca)": {"films": {"r²SCAN+rVV10": "lower at no size", "r²SCAN": "lower at no size", "PBEsol": "lower at no size", "LDA": "lower at no size", "one-shot HSE06": "lower at no size"}, "particles": {"r²SCAN+rVV10": "lower at no size", "r²SCAN": "lower at no size", "PBEsol": "lower at no size", "LDA": "lower at no size", "one-shot HSE06": "lower at no size"}}, "non-polar orthorhombic (Pbcn)": {"films": {"r²SCAN+rVV10": "lower at no size", "r²SCAN": "lower at no size", "PBEsol": "lower at no size", "LDA": "lower at no size", "one-shot HSE06": "lower at no size"}, "particles": {"r²SCAN+rVV10": "lower at no size", "r²SCAN": "lower at no size", "PBEsol": "lower at no size", "LDA": "lower at no size", "one-shot HSE06": "lower at no size"}, "note": "This rests on its (110) films, which keep their phase only while their symmetry is held, and leave it when let go."}, "cubic (Fm-3m)": {"films": {"r²SCAN+rVV10": "lower at no size over 0.5 nm", "r²SCAN": "lower at no size over 0.5 nm", "PBEsol": "lower at no size over 0.5 nm", "LDA": "lower at no size over 0.5 nm", "one-shot HSE06": "lower at no size over 0.5 nm"}, "particles": {"r²SCAN+rVV10": "lower under 2.2 nm", "r²SCAN": "lower under 1.9 nm", "PBEsol": "lower under 1.8 nm", "LDA": "lower under 2.3 nm", "one-shot HSE06": "lower under 1.6 nm"}, "note": "This rests on its (111), (100) and (110) films, which keep their phase only while their symmetry is held, and leave it when let go."}, "cubic P-43m (the rhombohedral R3m phase before any strain)": {"films": {"r²SCAN+rVV10": "lower at no size", "r²SCAN": "lower at no size", "PBEsol": "lower at no size", "LDA": "lower at no size", "one-shot HSE06": "lower at no size"}, "particles": {"r²SCAN+rVV10": "lower under 1.1 nm", "r²SCAN": "lower under 1 nm", "PBEsol": "lower under 0.71 nm", "LDA": "lower under 0.73 nm", "one-shot HSE06": "lower under 0.73 nm"}, "note": "This rests on its (111) films, which keep their phase only while their symmetry is held, and leave it when let go."}}}, "with water at a chemical potential of −1.5 eV": {"r²SCAN+rVV10_faces": {"monoclinic (P2₁/c)": {"(-111)": {"J_per_m2": 1.34, "layers": 5, "H2O_per_nm2": 2.3, "percent_of_the_particle's_area": 32}, "(111)": {"J_per_m2": 1.44, "layers": 5, "H2O_per_nm2": 4.0, "percent_of_the_particle's_area": 20}, "(001)": {"J_per_m2": 1.44, "layers": 6, "H2O_per_nm2": 3.7, "percent_of_the_particle's_area": 11}, "(100)": {"J_per_m2": 1.6, "layers": 6, "H2O_per_nm2": 7.2, "percent_of_the_particle's_area": 7}, "(010)": {"J_per_m2": 1.62, "layers": 12, "H2O_per_nm2": 0.0, "percent_of_the_particle's_area": 6}, "(-101)": {"J_per_m2": 1.55, "layers": 8, "H2O_per_nm2": 2.8, "percent_of_the_particle's_area": 3}, "(011)": {"J_per_m2": 1.5, "layers": 8, "H2O_per_nm2": 2.6, "percent_of_the_particle's_area": 11}, "(110)": {"J_per_m2": 1.53, "layers": 8, "H2O_per_nm2": 5.2, "percent_of_the_particle's_area": 9}, "(101)": {"J_per_m2": 1.59, "layers": 8, "H2O_per_nm2": 4.8, "percent_of_the_particle's_area": 2}}, "polar orthorhombic (Pca2₁)": {"(111)": {"J_per_m2": 1.43, "layers": 6, "H2O_per_nm2": 1.1, "percent_of_the_particle's_area": 53, "cell": "1×2", "with": "OH⁻ added on the polarisation's positive face and H⁺ added on its negative one"}, "(100)": {"J_per_m2": 1.46, "layers": 6, "H2O_per_nm2": 3.9, "percent_of_the_particle's_area": 11}, "(010)": {"J_per_m2": 1.67, "layers": 8, "H2O_per_nm2": 7.5, "percent_of_the_particle's_area": 5}, "(001)": {"J_per_m2": 1.61, "layers": 12, "H2O_per_nm2": 7.5, "percent_of_the_particle's_area": 8, "with": "H⁺ taken off on the polarisation's positive face and H⁺ added on its negative one"}, "(110)": {"J_per_m2": 1.49, "layers": 8, "H2O_per_nm2": 5.4, "percent_of_the_particle's_area": 13}, "(011)": {"J_per_m2": 1.62, "layers": 8, "H2O_per_nm2": 2.6, "percent_of_the_particle's_area": 5, "with": "H⁺ taken off on the polarisation's positive face and H⁺ added on its negative one"}, "(101)": {"J_per_m2": 1.63, "layers": 8, "H2O_per_nm2": 5.4, "percent_of_the_particle's_area": 5, "with": "H⁺ taken off on the polarisation's positive face and H⁺ added on its negative one"}}, "tetragonal (P4₂/nmc)": {"(101)": {"J_per_m2": 1.38, "layers": 5, "H2O_per_nm2": 2.2, "percent_of_the_particle's_area": 57}, "(001)": {"J_per_m2": 1.65, "layers": 12, "H2O_per_nm2": 0.0, "percent_of_the_particle's_area": 6}, "(110)": {"J_per_m2": 1.59, "layers": 8, "H2O_per_nm2": 7.6, "percent_of_the_particle's_area": 14}, "(100)": {"J_per_m2": 1.58, "layers": 8, "H2O_per_nm2": 2.7, "percent_of_the_particle's_area": 5}, "(112)": {"J_per_m2": 1.53, "layers": 8, "H2O_per_nm2": 5.4, "percent_of_the_particle's_area": 19}}, "antipolar orthorhombic (Pbca)": {"(211)": {"J_per_m2": 1.48, "layers": 5, "H2O_per_nm2": 4.4, "percent_of_the_particle's_area": 47}, "(100)": {"J_per_m2": 1.71, "layers": 6, "H2O_per_nm2": 7.5, "percent_of_the_particle's_area": 6}, "(001)": {"J_per_m2": 1.52, "layers": 6, "H2O_per_nm2": 3.8, "percent_of_the_particle's_area": 11}, "(010)": {"J_per_m2": 1.48, "layers": 6, "H2O_per_nm2": 3.9, "percent_of_the_particle's_area": 12}, "(011)": {"J_per_m2": 1.65, "layers": 8, "H2O_per_nm2": 4.1, "percent_of_the_particle's_area": 6}, "(201)": {"J_per_m2": 1.6, "layers": 8, "H2O_per_nm2": 4.0, "percent_of_the_particle's_area": 9}, "(210)": {"J_per_m2": 1.6, "layers": 8, "H2O_per_nm2": 4.1, "percent_of_the_particle's_area": 9}}, "non-polar orthorhombic (Pbcn)": {"(110)": {"J_per_m2": 1.28, "layers": 4, "H2O_per_nm2": 5.1, "percent_of_the_particle's_area": 27}, "(111)": {"J_per_m2": 1.35, "layers": 5, "H2O_per_nm2": 4.1, "percent_of_the_particle's_area": 47}, "(100)": {"J_per_m2": 1.51, "layers": 6, "H2O_per_nm2": 6.9, "percent_of_the_particle's_area": 3}, "(001)": {"J_per_m2": 1.49, "layers": 6, "H2O_per_nm2": 7.1, "percent_of_the_particle's_area": 9}, "(010)": {"J_per_m2": 1.66, "layers": 6, "H2O_per_nm2": 3.8, "percent_of_the_particle's_area": 4}, "(011)": {"J_per_m2": 1.66, "layers": 8, "H2O_per_nm2": 5.2, "percent_of_the_particle's_area": 1}, "(101)": {"J_per_m2": 1.46, "layers": 8, "H2O_per_nm2": 4.9, "percent_of_the_particle's_area": 8}}}, "against_the_monoclinic (P2₁/c)_phase": {"polar orthorhombic (Pca2₁)": {"films": {"r²SCAN+rVV10": "lower at no size", "r²SCAN": "lower at no size", "PBEsol": "lower at no size", "LDA": "lower at no size", "one-shot HSE06": "lower at no size"}, "particles": {"r²SCAN+rVV10": "lower at no size", "r²SCAN": "lower at no size", "PBEsol": "lower at no size", "LDA": "lower at no size over 0.5 nm", "one-shot HSE06": "lower at no size"}}, "tetragonal (P4₂/nmc)": {"films": {"r²SCAN+rVV10": "lower at no size", "r²SCAN": "lower at no size", "PBEsol": "lower at no size", "LDA": "lower at no size over 0.5 nm", "one-shot HSE06": "lower at no size"}, "particles": {"r²SCAN+rVV10": "lower under 0.57 nm", "r²SCAN": "lower under 0.51 nm", "PBEsol": "lower at no size over 0.5 nm", "LDA": "lower at no size", "one-shot HSE06": "lower at no size over 0.5 nm"}}, "antipolar orthorhombic (Pbca)": {"films": {"r²SCAN+rVV10": "lower at no size", "r²SCAN": "lower at no size", "PBEsol": "lower at no size", "LDA": "lower at no size", "one-shot HSE06": "lower at no size"}, "particles": {"r²SCAN+rVV10": "lower at no size", "r²SCAN": "lower at no size", "PBEsol": "lower at no size", "LDA": "lower at no size", "one-shot HSE06": "lower at no size over 0.5 nm"}}, "non-polar orthorhombic (Pbcn)": {"films": {"r²SCAN+rVV10": "lower at no size over 0.5 nm", "r²SCAN": "lower at no size", "PBEsol": "lower at no size", "LDA": "lower at no size over 0.5 nm", "one-shot HSE06": "lower at no size"}, "particles": {"r²SCAN+rVV10": "lower at no size over 0.5 nm", "r²SCAN": "lower at no size", "PBEsol": "lower at no size", "LDA": "lower at no size over 0.5 nm", "one-shot HSE06": "lower at no size"}}}}, "with water at a chemical potential of −1.0 eV": {"r²SCAN+rVV10_faces": {"monoclinic (P2₁/c)": {"(-111)": {"J_per_m2": 1.01, "layers": 5, "H2O_per_nm2": 6.8, "percent_of_the_particle's_area": 19}, "(111)": {"J_per_m2": 1.08, "layers": 5, "H2O_per_nm2": 6.1, "percent_of_the_particle's_area": 12}, "(001)": {"J_per_m2": 1.14, "layers": 8, "H2O_per_nm2": 7.4, "percent_of_the_particle's_area": 8}, "(100)": {"J_per_m2": 1.02, "layers": 6, "H2O_per_nm2": 7.2, "percent_of_the_particle's_area": 10}, "(010)": {"J_per_m2": 1.05, "layers": 6, "H2O_per_nm2": 7.5, "percent_of_the_particle's_area": 8}, "(-101)": {"J_per_m2": 1.08, "layers": 8, "H2O_per_nm2": 8.5, "percent_of_the_particle's_area": 6}, "(011)": {"J_per_m2": 1.08, "layers": 8, "H2O_per_nm2": 7.9, "percent_of_the_particle's_area": 14}, "(110)": {"J_per_m2": 0.98, "layers": 8, "H2O_per_nm2": 7.8, "percent_of_the_particle's_area": 21}, "(101)": {"J_per_m2": 1.2, "layers": 8, "H2O_per_nm2": 4.8, "percent_of_the_particle's_area": 2}}, "polar orthorhombic (Pca2₁)": {"(111)": {"J_per_m2": 1.07, "layers": 5, "H2O_per_nm2": 6.6, "percent_of_the_particle's_area": 31, "with": "H⁺ taken off on the polarisation's positive face and H⁺ added on its negative one"}, "(100)": {"J_per_m2": 1.14, "layers": 6, "H2O_per_nm2": 3.9, "percent_of_the_particle's_area": 7}, "(010)": {"J_per_m2": 1.07, "layers": 8, "H2O_per_nm2": 7.5, "percent_of_the_particle's_area": 8}, "(001)": {"J_per_m2": 1.01, "layers": 12, "H2O_per_nm2": 7.5, "percent_of_the_particle's_area": 15, "with": "H⁺ taken off on the polarisation's positive face and H⁺ added on its negative one"}, "(110)": {"J_per_m2": 0.97, "layers": 8, "H2O_per_nm2": 8.1, "percent_of_the_particle's_area": 27}, "(011)": {"J_per_m2": 1.16, "layers": 12, "H2O_per_nm2": 7.9, "percent_of_the_particle's_area": 6, "with": "H⁺ taken off on the polarisation's positive face and H⁺ added on its negative one"}, "(101)": {"J_per_m2": 1.19, "layers": 12, "H2O_per_nm2": 8.1, "percent_of_the_particle's_area": 6, "with": "H⁺ taken off on the polarisation's positive face and H⁺ added on its negative one"}}, "tetragonal (P4₂/nmc)": {"(101)": {"J_per_m2": 1.11, "layers": 5, "H2O_per_nm2": 6.6, "percent_of_the_particle's_area": 26}, "(001)": {"J_per_m2": 1.44, "layers": 8, "H2O_per_nm2": 7.7, "percent_of_the_particle's_area": 1}, "(110)": {"J_per_m2": 0.98, "layers": 8, "H2O_per_nm2": 7.6, "percent_of_the_particle's_area": 30}, "(100)": {"J_per_m2": 1.17, "layers": 8, "H2O_per_nm2": 8.0, "percent_of_the_particle's_area": 5}, "(112)": {"J_per_m2": 1.09, "layers": 8, "H2O_per_nm2": 5.4, "percent_of_the_particle's_area": 38}}, "antipolar orthorhombic (Pbca)": {"(211)": {"J_per_m2": 1.13, "layers": 5, "H2O_per_nm2": 8.8, "percent_of_the_particle's_area": 28}, "(100)": {"J_per_m2": 1.11, "layers": 6, "H2O_per_nm2": 7.5, "percent_of_the_particle's_area": 8}, "(001)": {"J_per_m2": 1.14, "layers": 6, "H2O_per_nm2": 9.4, "percent_of_the_particle's_area": 12}, "(010)": {"J_per_m2": 1.17, "layers": 6, "H2O_per_nm2": 3.9, "percent_of_the_particle's_area": 6}, "(011)": {"J_per_m2": 1.19, "layers": 8, "H2O_per_nm2": 8.1, "percent_of_the_particle's_area": 11, "grooved_or_stepped": true}, "(201)": {"J_per_m2": 1.21, "layers": 8, "H2O_per_nm2": 8.0, "percent_of_the_particle's_area": 8}, "(210)": {"J_per_m2": 1.01, "layers": 8, "H2O_per_nm2": 8.1, "percent_of_the_particle's_area": 28}}, "non-polar orthorhombic (Pbcn)": {"(110)": {"J_per_m2": 0.87, "layers": 4, "H2O_per_nm2": 5.1, "percent_of_the_particle's_area": 37}, "(111)": {"J_per_m2": 1.02, "layers": 5, "H2O_per_nm2": 4.1, "percent_of_the_particle's_area": 21}, "(100)": {"J_per_m2": 0.96, "layers": 6, "H2O_per_nm2": 6.9, "percent_of_the_particle's_area": 7}, "(001)": {"J_per_m2": 0.92, "layers": 6, "H2O_per_nm2": 7.1, "percent_of_the_particle's_area": 16}, "(010)": {"J_per_m2": 1.2, "layers": 6, "H2O_per_nm2": 7.7, "percent_of_the_particle's_area": 2}, "(011)": {"J_per_m2": 1.11, "layers": 8, "H2O_per_nm2": 7.8, "percent_of_the_particle's_area": 9}, "(101)": {"J_per_m2": 1.05, "layers": 8, "H2O_per_nm2": 7.4, "percent_of_the_particle's_area": 8}}}, "against_the_monoclinic (P2₁/c)_phase": {"polar orthorhombic (Pca2₁)": {"films": {"r²SCAN+rVV10": "lower at no size over 0.5 nm", "r²SCAN": "lower at no size", "PBEsol": "lower at no size over 0.5 nm", "LDA": "lower at no size", "one-shot HSE06": "lower at no size over 0.5 nm"}, "particles": {"r²SCAN+rVV10": "lower at no size over 0.5 nm", "r²SCAN": "lower at no size", "PBEsol": "lower at no size over 0.5 nm", "LDA": "lower at no size", "one-shot HSE06": "lower at no size"}}, "tetragonal (P4₂/nmc)": {"films": {"r²SCAN+rVV10": "lower at no size", "r²SCAN": "lower at no size", "PBEsol": "lower at no size", "LDA": "lower at no size", "one-shot HSE06": "lower at no size"}, "particles": {"r²SCAN+rVV10": "lower at no size", "r²SCAN": "lower at no size over 0.5 nm", "PBEsol": "lower at no size", "LDA": "lower at no size", "one-shot HSE06": "lower at no size over 0.5 nm"}}, "antipolar orthorhombic (Pbca)": {"films": {"r²SCAN+rVV10": "lower at no size", "r²SCAN": "lower at no size", "PBEsol": "lower at no size", "LDA": "lower at no size", "one-shot HSE06": "lower at no size"}, "particles": {"r²SCAN+rVV10": "lower at no size", "r²SCAN": "lower at no size", "PBEsol": "lower at no size", "LDA": "lower at no size", "one-shot HSE06": "lower at no size"}}, "non-polar orthorhombic (Pbcn)": {"films": {"r²SCAN+rVV10": "lower at no size over 0.5 nm", "r²SCAN": "lower at no size over 0.5 nm", "PBEsol": "lower at no size over 0.5 nm", "LDA": "lower at no size", "one-shot HSE06": "lower at no size over 0.5 nm"}, "particles": {"r²SCAN+rVV10": "lower at no size over 0.5 nm", "r²SCAN": "lower at no size over 0.5 nm", "PBEsol": "lower under 0.54 nm", "LDA": "lower at no size", "one-shot HSE06": "lower at no size over 0.5 nm"}}}}}